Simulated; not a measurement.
{"formula": "Ti2Mn2CoRhSi2", "space_group": "P-4m2", "property": "orbital make-up of the electronic states", "method": {"name": "r²SCAN, with Löwdin's projections of the states", "program": "our DFT code", "known_error": "In our tests on 61 crystals, our DFT code and VASP agreed within 0.05 eV on a centre and 1 point on a share nine times in ten, but another choice of orbitals often changes a share by 10 to 60% of itself, and typically moves a centre by 0.1 eV, or by 0.3 for an early metal's d and 0.7 for a metal's p."}, "notes": ["Our DFT code projects the states on free atoms' orbitals, made orthogonal by Löwdin's method, and our own script averages over energy, so counts and shares are approximate.", "A shell's centre is the mean energy of the middle 80% of its filled states, over all its element's atoms, and its marks are the means around their 10% and 90% points. Its count includes its share of the bonds, so a formally empty shell has one too.", "Energies are from the valence-band top, and states are counted down to −12 eV, or −17 for Ti 3d and Si 3p. A shell may have gaps between its marks, so its centre is a mean and needn't be a level. Weight in a distant band can pull a mark far out, and the centre too.", "The shares of the highest filled and the lowest empty state are means over any states that are degenerate with them. Those within 0.3 eV can differ, since a flatter band nearby can outweigh that state.", "The rest of the states lies in shells that aren't named, such as most elements' outer s, or in no orbital, as between the atoms. Most metals' empty p shells aren't projected on, so their neighbours' counts and shares take in part of that weight.", "The remaining notes are on the crystal's structure and ground state.", "r²SCAN puts the magnetic metals Cr, Fe and Co too low in energy beside many of their compounds, so one that has been made can seem unstable, most of all where that element is among its competing phases.", "In an intermetallic compound, boride, carbide or silicide of a transition metal, the gap in r²SCAN can be too wide as well as too narrow."], "structure": {"cell": {"a": 4.078, "c": 5.778}, "sites": [["Ti", "2g", 0, 0.5, 0.2431], ["Mn", "1a", 0, 0, 0], ["Mn", "1c", 0.5, 0.5, 0.5], ["Co", "1b", 0.5, 0.5, 0], ["Rh", "1d", 0, 0, 0.5], ["Si", "2g", 0, 0.5, 0.7559]], "relaxed_in": "r²SCAN", "starting_structure": "a calculated one from the Open Quantum Materials Database"}, "values": {"filled_shells": {"Ti 3d": {"electrons_per_atom": 2.9, "centre_eV": -2.66, "lower_mark_eV": -5.8, "upper_mark_eV": -0.9}, "Mn 3d": {"electrons_per_atom": 6.2, "centre_eV": -1.43, "lower_mark_eV": -4.0, "upper_mark_eV": -0.6}, "Co 3d": {"electrons_per_atom": 8.0, "centre_eV": -2.47, "lower_mark_eV": -4.0, "upper_mark_eV": -1.1}, "Rh 4d": {"electrons_per_atom": 8.3, "centre_eV": -3.98, "lower_mark_eV": -5.8, "upper_mark_eV": -1.9}, "Si 3p": {"electrons_per_atom": 3.1, "centre_eV": -4.47, "lower_mark_eV": -6.3, "upper_mark_eV": -1.9}}, "shares_within_0.3_eV_of_the_valence_band_top_percent": {"Mn 3d": 48, "Ti 3d": 18, "Rh 4d": 12, "Co 3d": 10, "Si 3p": 3, "the rest": 9}, "shares_within_0.3_eV_of_the_conduction_band_bottom_percent": {"Co 3d": 44, "Mn 3d": 25, "Ti 3d": 19, "Si 3p": 4, "Rh 4d": 2, "the rest": 5}, "shares_of_the_highest_filled_state_percent": {"Mn 3d": 43, "Ti 3d": 24, "Rh 4d": 16, "Co 3d": 4, "Si 3p": 2, "the rest": 11}, "shares_of_the_lowest_empty_state_percent": {"Co 3d": 56, "Ti 3d": 19, "Mn 3d": 8, "Si 3p": 6, "Rh 4d": 4, "the rest": 7}}, "ground_state": {"method": "r²SCAN", "program": "our DFT code", "energy_above_hull_meV_per_atom": 83, "magnetic_order": "none"}, "run_times": {"this_property": ["Our DFT code, r²SCAN single point with density of states (8 atoms, 245 k-points, 1,960-point k-mesh for the density of states): 41 s on 4 vCPUs (AMD EPYC)."]}}